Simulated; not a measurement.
{"formula": "Fr2LuInI6", "space_group": "Fm-3m", "property": "refractive index and optical absorption", "method": {"name": "r²SCAN+rVV10 by independent particles, moved to HSE06's gap, without excitons, local fields, phonons or spin–orbit coupling", "program": "dft", "known_error": "In our tests on 54 crystals with direct gaps over 1.2 eV, it missed the refractive index measured below the gap by 3% on average, while Abbe numbers were about a quarter too high, and absorption near the edge was often only half the measured."}, "notes": ["The onsets share the error of HSE06's gap. In our tests on 31 oxides and halides of Zn, Cd, Ga, In, Ge, Sn or Sb, HSE06's gap was nearly always narrower than the measured one, by 0.55 eV on average.", "The remaining notes are on the crystal's structure and ground state.", "Nearly all the compounds of Fr from which the hull is built are copies of like elements' compounds, so a missing competing phase is likelier than usual.", "The gap of a halide in r²SCAN+rVV10 is typically 25 to 35% too narrow, by our tests."], "caution": "Some of these results are doubtful; see the notes after them.", "structure": {"cell": {"a": 12.407}, "sites": [["Fr", "8c", 0.25, 0.25, 0.25], ["Lu", "4a", 0, 0, 0], ["In", "4b", 0.5, 0.5, 0.5], ["I", "24e", 0.2377, 0, 0]], "relaxed_in": "r²SCAN+rVV10", "starting_structure": "a guess, made by putting other elements into another crystal's structure, with its cell estimated from like compounds, by learned potentials and a fit to DFT's volumes"}, "values": {"refractive_index_at_long_wavelengths": 2.05, "electronic_permittivity": 4.22, "refractive_index_at_589_nm": 2.17, "abbe_number": 11, "onset_of_direct_absorption_at_1_per_μm_eV": 3.07, "onset_above_band_gap_eV": 0.05, "onset_of_direct_absorption_at_10_per_μm_eV": 4.01, "direct_absorption_at_589_nm_per_μm": 0, "efficiency_of_an_ideal_solar_cell_0.5_μm_thick_by_direct_absorption_percent": 3.7}, "ground_state": {"method": "r²SCAN+rVV10", "program": "dft", "energy_above_hull_meV_per_atom": 43, "magnetic_order": "none"}, "notes_on_the_results": {"notes": ["Every transition is moved up by 0.40 eV, which makes the least direct gap 3.02 eV, as in HSE06. That is also its band gap.", "The transition across r²SCAN+rVV10's least direct gap, at L, is allowed: its Kane energy 2|p|²/m is 1.01 eV, as a mean over polarisations.", "Up to 10 eV, the mean ε₂, smoothed by 0.1 eV, has peaks of 6.1 at 4.2 eV, 5.8 at 5.0 eV, 5.7 at 7.1 eV and 3.7 at 9.2 eV.", "Sunlight (AM1.5G) offers 1.8 mA/cm² above the band gap of 3.02 eV, of which a film 500 nm thick on a mirror, with no reflection at its front, absorbs 1.5. With only the radiative loss of a perfect absorber with that gap, a film's efficiency would be 3.7%.", "Spin–orbit coupling, which is left out, narrows the least direct gap by 0.09 eV, and may move the onsets by as much."]}, "run_times": {"this_property": ["HSE06 single point with band energies (10 atoms, 3×3×3 k-mesh, bands at 3 k-points): 25 s on 32 vCPUs (Intel Xeon).", "r²SCAN+rVV10 single point with independent-particle optics, 2 runs (10 atoms, 4×4×4 k-mesh): 70 s (1 k-point for the optics, 35 empty bands) and 6.8 min (83 empty bands, k·p interpolation between the k-points) on 4 vCPUs (Intel Xeon).", "Together these used 45 vCPU-minutes."]}}